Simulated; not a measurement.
{"formula": "NaAuTe", "space_group": "P6_3/mmc", "property": "band gap", "method": {"name": "HSE06, without phonons or spin–orbit coupling, but for the values that name the coupling", "program": "dft", "known_error": "In our tests HSE06 closed several narrow gaps, of up to 0.3 eV, and an optical one of 0.75 eV. A zero can also be false where the real crystal has a lower symmetry."}, "notes": ["The calculation keeps the crystal's symmetry, so it could miss a gap that needs orbitals or charges to order, or atoms to pair."], "caution": "The crystal's structure or ground state is in some doubt; see the notes after the results.", "values": {"band_gap_eV": 0.0, "band_gap_with_spin_orbit_eV": 0.0}, "structure": {"cell": {"a": 4.651, "c": 8.244}, "sites": [["Na", "2a", 0, 0, 0], ["Au", "2c", "1/3", "2/3", 0.25], ["Te", "2d", "1/3", "2/3", 0.75]], "relaxed_in": "r²SCAN+rVV10", "starting_structure": "a measured one from the Crystallography Open Database"}, "ground_state": {"method": "r²SCAN+rVV10", "program": "dft", "energy_above_hull_meV_per_atom": 19, "band_gap_eV": 0.0, "band_gap_with_spin_orbit_eV": 0.0, "magnetic_order": "none"}, "notes_on_the_results": {"notes": ["The valence and conduction bands overlap, by at least 0.04 eV.", "When HSE06 is made self-consistent with spin–orbit coupling, any gap is still under 0.05 eV.", "The remaining notes are on the crystal's structure and ground state.", "The ground state's bands, in r²SCAN+rVV10, touch or overlap only slightly, and that functional can close a real gap."]}, "run_times": {"this_property": ["HSE06 single point with band energies (6 atoms, 144 k-points, bands at 3 k-points): 46 s on 16 vCPUs (AMD EPYC).", "HSE06+SOC single point with band energies (6 atoms, 144 k-points, bands at 2 k-points): 3.5 min on 16 vCPUs (AMD EPYC).", "Together these used 68 vCPU-minutes."]}}